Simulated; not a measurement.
{"formula": "V5CrRu2", "space_group": "I4/mmm", "property": "electric field gradients and quadrupole couplings", "method": {"name": "r²SCAN", "program": "dft", "known_error": "In our tests on 74 crystals, none a known magnet or with a U, 83 quadrupole couplings lay typically 10% from the measured ones, but small ones can be far off, and in four salts with nearly degenerate d orbitals Fe's Mössbauer splittings were mostly 1.6 to 3 times too large."}, "notes": ["The gradients are for atoms at rest. Vzz is the tensor's principal value of largest size. A coupling is the size of eQVzz/h, for the isotope's tabulated quadrupole moment Q (Stone, IAEA, INDC(NDS)-0833, 2021). A site's number counts its element's sites in the structure's order.", "The gradients are those of the magnetic state, whose order, uneven filling of the orbitals or slight distortion can give a site a gradient or an asymmetry that the structure's symmetry forbids. Where it makes a site's atoms differ, the largest is given. An NQR line leaves out the hyperfine field of that order, which would split it.", "The remaining notes are on the crystal's structure and ground state.", "r²SCAN puts the magnetic metals Cr, Fe and Co too low in energy beside many of their compounds, so one that has been made can seem unstable, most of all where that element is among its competing phases.", "r²SCAN can give a metal moments that are too large, or that the real one lacks, and can choose the wrong order."], "caution": "Some of these results are doubtful; see the notes after them.", "values": {"sites": {"V1": {"Vzz_1e21_V_per_m2": 1.98, "asymmetry": 0.0, "Vzz_axis": "along c", "isotope": "51V", "quadrupole_coupling_size_MHz": 2.49, "highest_NQR_line_MHz": 0.533}, "V2": {"Vzz_1e21_V_per_m2": 0.35, "asymmetry": 0.06, "Vzz_axis": "at right angles to c", "isotope": "51V", "quadrupole_coupling_size_MHz": 0.444, "highest_NQR_line_MHz": 0.095}, "Cr": {"Vzz_1e21_V_per_m2": 2.61, "asymmetry": 0.0, "isotope": "53Cr", "quadrupole_coupling_size_MHz": 9.46, "highest_NQR_line_MHz": 4.73}, "Ru": {"Vzz_1e21_V_per_m2": -2.74, "asymmetry": 0.0, "isotope": "101Ru", "quadrupole_coupling_size_MHz": 30.5, "highest_NQR_line_MHz": 9.14}}}, "structure": {"cell": {"a": 4.181, "c": 11.905}, "sites": [["V", "2a", 0, 0, 0], ["V", "8g", 0, 0.5, 0.1215], ["Cr", "2b", 0, 0, 0.5], ["Ru", "4e", 0, 0, 0.2505]], "relaxed_in": "r²SCAN", "starting_structure": "a calculated one from the Alexandria database"}, "ground_state": {"method": "r²SCAN", "program": "dft", "energy_above_hull_meV_per_atom": 22, "magnetic_order": "ferrimagnetic"}, "notes_on_the_results": {"notes": ["By Löwdin's projections, V1's d orbitals hold 4.06 electrons, and dxy + dx²−y² − (dxz + dyz)/2 − dz² is 0.00, with z along the axis of Vzz; V2's d orbitals hold 3.89 electrons, and dxy + dx²−y² − (dxz + dyz)/2 − dz² is −0.03, with z along the axis of Vzz. These counts move charge from anions to cations, so they compare only between sites with like neighbours, and to about 0.03 electron. A positive imbalance makes Vzz more positive, but uneven p orbitals, which aren't counted, often outweigh it.", "At Cr and Ru, a coarser mesh of k-points may change the gradient by up to a quarter, or by 0.04 × 10²¹ V/m² where it is small."]}, "run_times": {"this_property": ["r²SCAN single point with electric field gradients, 2 runs (8 atoms, spin-polarised): 50 s (1,944 k-points) and 86 s (4,000 k-points) on 16 vCPUs (AMD EPYC).", "r²SCAN single point (8 atoms, 864 k-points, spin-polarised): 1.7 min on 4 vCPUs (AMD EPYC).", "Together these used 43 vCPU-minutes."]}}